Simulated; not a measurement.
{"formula": "Nd3Cu4Sn4", "space_group": "Immm", "property": "Mössbauer parameters", "of": {"nucleus": "119Sn"}, "method": {"name": "r²SCAN", "program": "our DFT code", "known_error": "In our tests its isomer shifts missed 27 measured ones by 0.12 mm/s on average, and its splittings were typically a quarter off, and too large for tin(II)."}, "notes": ["The parameters are for atoms at rest. Velocities are for the γ ray of 23.87 keV. The splitting has the sign of eQVzz, for the excited level's tabulated quadrupole moment Q of −132 mb (Stone, IAEA, INDC(NDS)-0833, 2021). A site's number counts its element's sites in the structure's order.", "The isomer shift is against CaSnO₃ or SnO₂, from the density at the nucleus by a straight line that is fitted to the measured shifts of 27 sites. How well it ranks similar crystals hasn't been tested. Any hyperfine field from the 4f moments of Nd is left out.", "Spin–orbit coupling is left out, which can move the gradients at and beside Sn. In our tests it moved some heavy elements' by next to nothing, and Bi's in Bi₂Se₃ by over half.", "The remaining notes are on the crystal's structure and ground state.", "Nd is calculated as trivalent, with its 4f electrons held in the core, so their moment and levels are left out. Its PAW file is pslibrary's, regenerated with an added f projector that was set by agreement with VASP.", "The ground state's values with spin–orbit coupling are our DFT code's without it, plus the changes that VASP finds in r²SCAN, since our DFT code can't add it with our PAW files that hold 4f electrons in the core."], "values": {"sites": {"Sn1": {"isomer_shift_mm_per_s": 1.82, "quadrupole_splitting_mm_per_s": -0.88, "Vzz_1e21_V_per_m2": 9.97, "asymmetry": 0.63, "Vzz_axis": "along b (towards a neighbouring Sn)"}, "Sn2": {"isomer_shift_mm_per_s": 1.66, "quadrupole_splitting_mm_per_s": -0.98, "Vzz_1e21_V_per_m2": 11.1, "asymmetry": 0.65, "Vzz_axis": "along b"}}, "mean_isomer_shift_mm_per_s": 1.74}, "structure": {"cell": {"a": 4.563, "b": 7.005, "c": 15.002}, "sites": [["Nd", "2a", 0, 0, 0], ["Nd", "4j", 0.5, 0, 0.3661], ["Cu", "8l", 0, 0.3182, 0.3325], ["Sn", "4h", 0, 0.1998, 0.5], ["Sn", "4i", 0, 0, 0.2162]], "relaxed_in": "r²SCAN", "starting_structure": "a calculated one from the Materials Project"}, "ground_state": {"method": "r²SCAN", "program": "our DFT code", "energy_above_hull_meV_per_atom": 0, "magnetic_order_without_4f_moments": "none"}, "notes_on_the_results": {"notes": ["By Löwdin's projections, Sn1's valence shell holds 1.36 s and 3.16 p electrons, of which the p orbital along the axis of Vzz holds 0.91 electrons, and the two across it 1.12 each on average; Sn2's valence shell holds 1.43 s and 3.39 p electrons, of which the p orbital along the axis of Vzz holds 1.07 electrons, and the two across it 1.16 each on average. These counts move charge from anions to cations, so they compare only between sites with like neighbours, and to about 0.03 electron. In our tests such counts followed large changes of a gradient, but not always those of about 10%. In a few test crystals an s electron was worth about +3.6 mm/s of shift, and a p electron −0.4."]}, "run_times": {"this_property": ["Our DFT code, r²SCAN single point with electric field gradients, 2 runs (11 atoms): 9 s (432 k-points) and 21 s (960 k-points) on 16 vCPUs (AMD EPYC).", "Our DFT code, r²SCAN single point (11 atoms, 432 k-points): 20 s on 16 vCPUs (AMD EPYC).", "Together these used 13 vCPU-minutes."]}}